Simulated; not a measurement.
{"formula": "Ba2AuBi", "space_group": "Fm-3m", "property": "lattice thermal conductivity", "of": {"temperature_K": 300}, "method": {"name": "the phonons' Boltzmann equation with three-phonon, four-phonon and isotope scattering, and wave-like tunnelling between branches, on forces from r²SCAN+rVV10", "program": "The DFT code, phono3py 4.13 and FourPhonon 1.3, with our own scripts for the force constants", "known_error": "In our tests near 300 K, some in PBEsol, crystals that were too anharmonic for this method or had imaginary modes came out at 0.3 to 4 times the measured value."}, "notes": ["The crystal is taken as perfectly ordered, and any mixing of its elements on one kind of site, as in a solid solution, would usually lower the conductivity, and greatly if their masses differ widely.", "Wavevectors q are in the reciprocal axes of the conventional cell.", "The vibrations are calculated without spin–orbit coupling, which can shift them with such heavy atoms.", "The remaining notes are on the crystal's structure and ground state.", "Without spin–orbit coupling, the gap in r²SCAN+rVV10 of a compound of Pb, Bi or Po can be far wider than the real one, as it is in PbTe and Bi₂Te₃.", "With spin–orbit coupling a gap in r²SCAN+rVV10 is usually too narrow, so it needn't be nearer the real one than the gap without."], "caution": "Some of these results are doubtful; see the notes after them.", "structure": {"cell": {"a": 8.279}, "sites": [["Ba", "8c", 0.25, 0.25, 0.25], ["Au", "4a", 0, 0, 0], ["Bi", "4b", 0.5, 0.5, 0.5]], "relaxed_in": "r²SCAN+rVV10", "starting_structure": "a calculated one from the Materials Project"}, "values": {"conductivity_W_per_m_K": null}, "ground_state": {"method": "r²SCAN+rVV10", "program": "dft", "energy_above_hull_meV_per_atom": 24, "magnetic_order": "none"}, "notes_on_the_results": {"notes": ["The conductivity isn't settled, since at 300 K the calculated widths of its phonons are on average 12.8% of their frequencies, and we trust this perturbation theory only up to 8%. Without four-phonon scattering, whose calculated rates are unsure once they are so high, the mean width would be 5.7%. The fitted force constants give no imaginary phonon.", "The solution itself came to 0.50 W/(m K), as a mean over directions. That and the figures below may be far off, and count as no values. In our tests, crystals that were too anharmonic mostly came out at 0.4 to 0.9 times their measured conductivities, but CuI at 4 times. The force constants were fitted to the forces in 72 randomly displaced supercells, with Born charges found by perturbation theory with r²SCAN.", "The heat capacity is 1.16 MJ/(m³ K). In displacements as large as classical thermal motion's, the cubic forces are 24% of the harmonic ones. The strongest bonds set that figure, which says little of a loosely held atom. Over all the modes, most of which carry little heat, the phonons' widths are on average 12.8% of their frequencies, and would be 5.7% without four-phonon scattering. Four-phonon collisions make 22% of the scattering of those that carry the heat.", "Half of the heat is carried by phonons below 47 cm⁻¹, and nine tenths below 93, in a spectrum that reaches 111. Half is carried by free paths of over 2.4 nm, in modes that hold 5.0% of the heat capacity. Half is carried by phonons that are faster than 1.2 km/s, and half by those that live longer than 2.5 ps. These medians follow whichever modes still carry the heat, so more scattering can raise them.", "By frequency, in steps of 10 cm⁻¹ from zero, the shares of the heat are 12, 18, 8, 2, 12, 12, 8, 8, 7 and 9%, with 4% above 100. By branch, counted from the lowest at each wavevector, the first 6 carry 13, 17, 8, 4, 7 and 13%, and the other 6 together 38%.", "These are the 8 modes with the largest shares of the heat on this mesh of 3,375 wavevectors, each with its number of equivalent wavevectors, its frequency, speed and lifetime, and their joint share: branch 2 at q = (1/15, 1/15, 1/15), ×8, 7 cm⁻¹, 1.5 km/s, 71 ps, 5.0%; branch 1 at q = (1/15, 1/15, 1/15), ×8, 7 cm⁻¹, 1.5 km/s, 71 ps, 5.0%; branch 2 at q = (2/15, 2/15, 0), ×12, 12 cm⁻¹, 1.4 km/s, 46 ps, 3.5%; branch 3 at q = (1/15, 1/15, 1/15), ×8, 12 cm⁻¹, 2.5 km/s, 11 ps, 2.1%; branch 3 at q = (2/15, 0, 0), ×6, 15 cm⁻¹, 2.6 km/s, 14 ps, 2.0%; branch 3 at q = (2/15, 2/15, 0), ×12, 19 cm⁻¹, 2.3 km/s, 8.9 ps, 1.6%; branch 2 at q = (1/5, 1/5, 1/15), ×24, 18 cm⁻¹, 1.2 km/s, 16 ps, 1.4%; branch 3 at q = (1/5, 1/15, 1/15), ×24, 22 cm⁻¹, 2.0 km/s, 4.1 ps, 1.1%. The modes nearest Γ also stand for the longer waves that the mesh misses, so their shares, and those of the lowest frequencies, depend on the mesh. The four-phonon rates are sampled at random, so the lifetime and share of a mode that is scattered mostly that way can be far off.", "It would be 28% higher without four-phonon scattering, the same with one isotope of each element, and the same by relaxation times, which treat every collision as resisting the flow. Tunnelling between modes gives 19% of it, or 0.10 W/(m K), which is left out of the shares of the heat above. Our own correction for the longest sound waves, which phono3py's mesh samples poorly, gives 6% of the conductivity. In grains of 100 nm, whose walls scatter every phonon, it is 0.45 W/(m K), or 90% as much. That includes 0.10 W/(m K) of tunnelling, which was calculated again with the walls' scattering added to the modes' widths. Of the heat in those grains, tunnelling aside, half is carried below 52 cm⁻¹ and nine tenths below 94, and the lowest three branches carry 31%. Tunnelling isn't calculated again for the mean values without four-phonon scattering and with one isotope of each element, but is held at 0.10 W/(m K).", "By the fitted force constants, the lowest optical mode at Γ is 37 cm⁻¹, with 71% of its kinetic energy on Au, 16% on Ba and 13% on Bi; and the lowest mode of the waves that double the cell, at L, is 29 cm⁻¹, moving the atoms mostly across the wavevector, with 99% of its kinetic energy on Au. Under 40 cm⁻¹ the fit can be off by tens of cm⁻¹, and can hide a weak instability. A mode can be low because its atoms are heavy, so these shares needn't show which atom is held most loosely.", "At 300 K its phonons are strongly damped. Heat then also shifts their frequencies, which is left out, and can change the value by a third or more.", "A separate calculation of its harmonic spectrum, by frozen waves, found no imaginary mode at its own wavevectors."]}, "run_times": {"this_property": ["Drawing of randomly displaced supercells: 1 s on 4 vCPUs (AMD EPYC).", "r²SCAN+rVV10 single point, 46 runs: from 8 s (32 atoms, 6 k-points) to 25 s (32 atoms, 24 k-points) on 16 vCPUs (AMD EPYC), summing to 9.1 min.", "r²SCAN+rVV10 single point, 30 runs: from 9 s (16 atoms, 2×2×2 k-mesh) to 31 s (28 atoms, 6 k-points) on 4 vCPUs (AMD EPYC), summing to 10 min.", "r²SCAN DFPT permittivity and Born charges with their ground state (4 atoms, 6×6×6 k-mesh, 10×10×10 k-mesh for the density and further k-points of its own for the field's response): 3.2 min on 4 vCPUs (Intel Xeon Platinum 8488C).", "phono3py and FourPhonon, phonon Boltzmann transport with three-phonon scattering and randomly sampled four-phonon processes, after a fit of force constants to given forces (4 atoms, 3,375 three-phonon q-points): 1.9 min on 16 vCPUs (AMD EPYC).", "Together these used 3.8 vCPU-hours."]}}